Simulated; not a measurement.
{"formula": "La4InSnO", "space_group": "Cmcm", "property": "orbital make-up of the electronic states", "method": {"name": "r²SCAN, with Löwdin's projections of the states", "program": "our DFT code", "known_error": "In our tests on 61 crystals, our DFT code and VASP agreed within 0.05 eV on a centre and 1 point on a share nine times in ten, but another choice of orbitals often changes a share by 10 to 60% of itself, and typically moves a centre by 0.1 eV, or by 0.3 for an early metal's d and 0.7 for a metal's p."}, "notes": ["Our DFT code projects the states on free atoms' orbitals, made orthogonal by Löwdin's method, and our own script averages over energy, so counts and shares are approximate.", "A shell's centre is the mean energy of the middle 80% of its filled states, over all its element's atoms, and its marks are the means around their 10% and 90% points. Its count includes its share of the bonds, so a formally empty shell has one too.", "What a shell has below the lowest energy that is counted, as in the 2s bands of N, O and F, is left out, so its count can be short.", "Energies are from the Fermi level, and states are counted down to −12 eV, or −17 for In 5s and Sn 5s. A shell may have gaps between its marks, so its centre is a mean and needn't be a level. Weight in a distant band can pull a mark far out, and the centre too.", "Densities of states are of both spins, and are converged to about 5%, except beside narrow peaks and in dips. Those at the Fermi level are averaged over about 0.1 eV, so beside a steep edge they take in its tail.", "The rest of the states lies in shells that aren't named, such as most elements' outer s, or in no orbital, as between the atoms. Most metals' empty p shells aren't projected on, so their neighbours' counts and shares take in part of that weight.", "The d shell of La is wide enough to take in part of the neighbours' states, so its weight in the filled states and at the Fermi level can be too high.", "The f shell of La is empty in the free atom, so its count is mixed in from other states, and its weight in the filled states and at the Fermi level depends much on the projection.", "These states are calculated without spin–orbit coupling, which would split In 5p and Sn 5p."], "caution": "The crystal's structure or ground state is in some doubt; see the notes after the results.", "structure": {"cell": {"a": 6.893, "b": 17.795, "c": 6.882}, "sites": [["La", "4c", 0, 0.0652, 0.25], ["La", "4c", 0, 0.4213, 0.25], ["La", "8d", 0.25, 0.25, 0], ["In", "4c", 0, 0.8851, 0.25], ["Sn", "4c", 0, 0.6114, 0.25], ["O", "4c", 0, 0.2728, 0.25]], "relaxed_in": "r²SCAN", "starting_structure": "a calculated one from the Alexandria database"}, "values": {"filled_shells": {"La 5d": {"electrons_per_atom": 1.9, "centre_eV": -1.95, "lower_mark_eV": -5.8, "upper_mark_eV": -0.3}, "La 4f": {"electrons_per_atom": 0.1, "centre_eV": -2.02, "lower_mark_eV": -5.4, "upper_mark_eV": -0.2}, "In 5s": {"electrons_per_atom": 1.2, "centre_eV": -5.3, "lower_mark_eV": -5.7, "upper_mark_eV": -4.6}, "In 5p": {"electrons_per_atom": 2.3, "centre_eV": -1.17, "lower_mark_eV": -2.2, "upper_mark_eV": -0.5}, "Sn 5s": {"electrons_per_atom": 1.4, "centre_eV": -7.02, "lower_mark_eV": -7.3, "upper_mark_eV": -6.3}, "Sn 5p": {"electrons_per_atom": 3.1, "centre_eV": -1.64, "lower_mark_eV": -2.4, "upper_mark_eV": -0.9}, "O 2p": {"electrons_per_atom": 4.7, "centre_eV": -5.28, "lower_mark_eV": -6.0, "upper_mark_eV": -4.4}}, "states_at_the_fermi_level_per_eV_per_atom": 0.82, "mean_states_per_eV_per_atom_in_ranges_from_the_fermi_level": {"−1.5 to 0 eV": 0.74, "−0.3 to 0 eV": 0.47, "0 to 0.3 eV": 1.17, "0 to 1.5 eV": 1.58}, "shares_at_the_fermi_level_percent": {"La 5d": 75, "In 5p": 8, "La 4f": 8, "Sn 5p": 3, "O 2p": 1, "the rest": 5}, "states_at_the_fermi_level_per_eV_per_atom_of_its_element": {"La 5d": 1.08, "La 4f": 0.11, "In 5s": 0.02, "In 5p": 0.48, "Sn 5s": 0.008, "Sn 5p": 0.17, "O 2p": 0.044}}, "ground_state": {"method": "r²SCAN", "program": "our DFT code", "energy_above_hull_meV_per_atom": 71, "magnetic_order": "ferromagnetic"}, "notes_on_the_results": {"notes": ["Within 1.5 eV of the Fermi level the density of states, per eV and atom and averaged over about 0.1 eV, is highest (6.67) at the upper end of that range. Within 1.5 eV of the Fermi level it is lowest (0.22) at −0.30 eV.", "The remaining notes are on the crystal's structure and ground state.", "DFT often gives a metal weak moments that the real one lacks, so this one's may not be real."]}, "run_times": {"this_property": ["Our DFT code, r²SCAN single point with density of states (14 atoms, 180 k-points, 10×10×10 k-mesh for the density of states, spin-polarised): 2.1 min on 16 vCPUs (AMD EPYC)."]}}